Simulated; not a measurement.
{"formula": "Bi2InNbO7", "space_group": "Imma", "property": "elastic stiffness", "method": {"name": "r²SCAN, from the stresses under strains of about 1% with the atoms relaxed, at 0 K", "program": "dft", "known_error": "In our tests of r²SCAN on semiconductors and insulators without moments, the bulk modulus was typically 6% from the measured one (167 crystals), and the shear modulus 4%, mostly too high (57)."}, "notes": ["The constants are the independent ones, in Voigt's notation, with x along a and y in the plane of a and b.", "The first three moduli are a polycrystal's, as Hill's means of Reuss's and Voigt's bounds, and they give the sound speeds and the Debye temperature. The hydrostatic bulk modulus is a single crystal's, in the limit of zero pressure. The minimum conductivity is Cahill's estimate of what vibrations alone would carry in the same solid fully disordered, at high temperature, and isn't the crystal's.", "An elastically stable crystal can still have unstable vibrations.", "The values leave out spin–orbit coupling.", "The remaining notes are on the crystal's structure and ground state.", "The gap of an oxide of Zn, Cd, In or tetravalent Sn in r²SCAN is often half the real one.", "With spin–orbit coupling a gap in r²SCAN is usually too narrow, so it needn't be nearer the real one than the gap without."], "structure": {"cell": {"a": 7.479, "b": 7.578, "c": 10.682}, "sites": [["Bi", "4a", 0, 0, 0], ["Bi", "4c", 0.25, 0.25, 0.25], ["In", "4d", 0.25, 0.25, 0.75], ["Nb", "4b", 0, 0, 0.5], ["O", "4e", 0, 0.25, 0.1295], ["O", "4e", 0, 0.25, 0.4518], ["O", "4e", 0, 0.25, 0.8492], ["O", "16j", 0.1955, 0.0259, 0.6256]], "relaxed_in": "r²SCAN", "starting_structure": "a calculated one from the Materials Project"}, "values": {"bulk_modulus_GPa": 160, "shear_modulus_GPa": 70.9, "young_modulus_GPa": 185, "poisson_ratio": 0.31, "elastically_stable": true, "elastic_constants_GPa": {"C11": 227, "C12": 120, "C13": 96.4, "C22": 317, "C23": 117, "C33": 249, "C44": 81.2, "C55": 50.5, "C66": 76.4}, "density_g_per_cm3": 8.09, "hydrostatic_bulk_modulus_GPa": 157, "bulk_modulus_bounds_GPa": [157, 162], "shear_modulus_bounds_GPa": [69.5, 72.2], "universal_anisotropy_index": 0.23, "bulk_over_shear_modulus": 2.25, "young_moduli_along_x_y_z_GPa": [168, 232, 191], "linear_compressibilities_along_x_y_z_per_TPa": [2.74, 1.24, 2.37], "longitudinal_sound_speed_km_per_s": 5.61, "transverse_sound_speed_km_per_s": 2.96, "mean_sound_speed_km_per_s": 3.31, "debye_temperature_K": 411, "minimum_lattice_thermal_conductivity_W_per_m_K": 1.1}, "ground_state": {"method": "r²SCAN", "program": "dft", "energy_above_hull_meV_per_atom": 58, "magnetic_order": "none"}, "run_times": {"this_property": ["r²SCAN relaxation in a fixed cell for the elastic constants, 7 runs (22 atoms, 72 k-points): from 11 s (4 steps) to 24 s (5 steps) on 16 vCPUs (AMD EPYC), summing to 1.8 min."]}}